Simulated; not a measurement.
{"formula": "ScSi3", "space_group": "Cmcm", "property": "optical response and colour of a metal", "method": {"name": "r²SCAN", "program": "dft", "known_error": "In our tests on 21 metals, its reflectance near 633 nm missed the measured one by 4 percentage points in the median, but by 19 to 28 in copper, TiN and AuAl₂, and in an earlier test by 38 in VN."}, "notes": ["The spectrum is that of independent particles, without local fields or spin–orbit coupling. The free electrons' damping isn't calculated, but taken as 0.1 eV. The transitions between bands are smeared by 0.1 eV, and their lifetimes, which would smooth peaks and dips, are left out.", "A reflectance is a flat surface's at normal incidence, and the colour is that of its mirror reflection in daylight. They and ε are means over polarisations. The film is free-standing and has that mean ε, and the sunlight is AM1.5G. The sphere is far smaller than the wavelength, and a value for a range is a mean over photon energy.", "The lowest plasmon is taken as the first energy at which ε₁ rises through zero with an ε₂ under 2, or under 5 if that zero is sharp. The strongest peak of energy loss can lie far higher. Over 8 eV ε₁ often grazes zero, so the plasmon can be many eV wide, and another zero could have counted. Its energy hasn't been tested against measurement."], "values": {"unscreened_plasma_energy_of_free_electrons_eV": 5.42, "least_unscreened_plasma_energy_over_polarisations_eV": 3.57, "polarisation_of_plasmon_and_onset": "along c", "lowest_plasmon_eV": 17.52, "interband_onset_eV": null, "reflectance_percent": {"450 nm": 56, "550 nm": 60, "633 nm": 60, "650 nm": 60}, "permittivity_at_633_nm": {"ε1": -0.75, "ε2": 26}, "interband_ε2": {"0.5 eV": 54, "0.75 eV": 34, "1 eV": 28, "1.25 eV": 26, "1.5 eV": 24, "2 eV": 25, "3 eV": 16, "5 eV": 12}, "plasmonic_quality_−ε1/ε2_at_633_nm": 0.03, "colour_CIELAB": {"L*": 82, "a*": -1, "b*": 3, "C*": 4}, "sunlight_absorbed_by_an_opaque_piece_percent": 38, "daylight_through_a_10_nm_film_percent": 18, "width_of_hyperbolic_range_eV": 0.0, "absorption_of_a_small_sphere_in_water_um2_per_um3": {"400 to 700 nm": 12, "700 to 1350 nm": 4.4}, "mean_interband_ε2_from_800_to_2500_nm": 31}, "structure": {"cell": {"a": 3.724, "b": 19.437, "c": 3.686}, "sites": [["Sc", "4c", 0, 0.0816, 0.25], ["Si", "4c", 0, 0.4623, 0.25], ["Si", "4c", 0, 0.6886, 0.25], ["Si", "4c", 0, 0.8107, 0.25]], "relaxed_in": "r²SCAN", "starting_structure": "a calculated one from the Alexandria database"}, "ground_state": {"method": "r²SCAN", "program": "dft", "energy_above_hull_meV_per_atom": 113, "magnetic_order": "none"}, "notes_on_the_results": {"notes": ["The free electrons' plasma energy is 5.42 eV (6.1 along a, 3.6 along b and 6.2 along c). The plasmon is given for light polarised along c, where the crystal conducts best. That polarisation's ε₁ first rises through zero at 3.43 eV, but with an ε₂ of 13 that is too damped to count as a plasmon. The lowest zero that is sharp, or has little loss, is the plasmon at 17.52 eV.", "For light polarised along c, the ε₂ of the transitions between bands is already over 1 at 0.3 eV, the lowest energy that is looked at, so no onset is given. A clear window, in which it stays under 1 just above the plasmon, is looked for only where the plasmon lies under 5 eV.", "At 633 nm, by axis, ε is −7.7 + 28i along a, 11 + 23i along b and −6.0 + 27i along c. Depending on the polarisation, it reflects 64% along a, 51% along b and 63% along c, a contrast of 13 points.", "The absorption of a small sphere of it in water has no strong, clear peak between 0.5 and 5 eV, but rises to 44 μm² per μm³ by 5 eV. The sphere's plasmon needs ε₁ near −3.5 and a small ε₂.", "From 0.87 eV to 3.98 eV, ε₁ is negative for one polarisation and positive for another. But to count as hyperbolic it has to be larger in size than ε₂ in both, and no such range is 0.05 eV wide. Within that stretch it comes nearest at 1.08 eV, where ε is −23 + 33i along a, 12 + 22i along b and −21 + 35i along c."]}, "run_times": {"this_property": ["r²SCAN single point with independent-particle optics (8 atoms, 480 k-points, 51 empty bands): 4.0 min on 4 vCPUs (AMD EPYC)."]}}